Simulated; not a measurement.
{"material": "amorphous SiO₂/largely crystalline HfO₂ with an oxide layer of 50% P and 50% Yb, at 3.6×10¹⁴ cations/cm²", "family": "thinner and thicker dipole layers between amorphous silica and largely crystalline hafnia", "design": {"dopant": "P", "codopant": "Yb", "share": 50, "cations": 4}, "added_cations_1e14_per_cm2": {"P": 1.81, "Yb": 1.81}, "method": "Learned potentials made this structure. NEP89 quenched the two films, and PET-MAD relaxed them, and then, with every mass set to 25 u, melted the middle of the stack at 5000 K, held it at 3200 K for 4.5 ps, cooled it to 1400 K in 9 ps and then to 100 K, and relaxed it. r²SCAN in VASP at 420 eV (PAW, Γ point, dipole correction) then relaxed it for up to 12 steps, towards 0.12 eV/Å. Atoms tagged 0 stayed where the potentials put them, and those tagged 2 moved as one body. A threshold shift is the vacuum step of a blank, which is the same stack with a layer of HfO₂, less this stack's. The learned potential is poor for open 4f shells, so it melted Lu in place of Yb, and only the DFT relaxation tells the two apart. There Yb is trivalent, with its 4f electrons held in the core, so their levels are left out of the gap. In trials with P alone, at eight cations a cell, no chain of bonds joined the silica to the hafnia in 3 of 16 cells. The shift of such a cell is that of two separate faces with the oxide between them, and not of a bonded gate stack. Our DFT code has no PAW file of Eu, Gd or Yb with 4f in the core, so VASP calculated these cells. The undoped ones are our DFT code's. The blank's layer has as many cations as this one. What HSE06 adds to the blank is taken from a blank with eight. No cell was tested for whether bonds still join the silica to the hafnia.", "check_against_measurements": "At this dose the method failed its check. With La, Al and Y, mean shifts from the blank were 0.165 V off, where predicting no shift gives 0.166, though the three came out in the measured order. From the stack with no layer, which wasn't the check's zero, they were 0.05 V off. The measured values were interpolated or scaled from other doses, and the other elements and quantities are unchecked at this one. No measured shift was compared for P. No measured shift was compared for Yb.", "limits": "There is no silicon channel, gate metal or fixed charge, and the layer was put at the interface by hand. The potentials have no explicit long-range electrostatics. PET-MAD's energies favour large dipoles more than r²SCAN's do, so it probably exaggerates differences between layers. The slab's free faces can set its gap. The melt's height is fixed by an assumed volume for each oxide, which the added thickness mostly repeats.", "note": "This is one small glass. Its step scatters from glass to glass by 0.6 to 1.2 V, depending on the layer, so only the mean of many is a prediction. A state's shares are of its weight inside VASP's PAW spheres, and another division would give other shares.", "zero_of_the_shifts": "The blank only adds HfO₂ to HfO₂, which should shift nothing, yet its vacuum step lies 0.21 ± 0.05 V from that of the stack with no layer, for an unknown cause. So the zero of these shifts is unsure by about that much, and those from the blank were mostly more negative than the measured ones. This layer's mean shift is negative from the blank and positive from the stack with no layer, so the calculation doesn't show which way it moves a threshold.", "threshold_shift_of_all_cells_V": {"mean": -0.205, "standard_error": 0.078, "cells": 126, "mean_from_the_stack_with_no_layer": 0.014}, "r2SCAN": {"vacuum_step_hafnia_less_silica_eV": -1.849, "slab_gap_eV": 4.314, "highest_filled_state_shares": {"Si": 0.0, "O": 0.97, "Hf": 0.02, "Yb": 0.01, "P": 0.0}, "lowest_empty_state_shares": {"Si": 0.0, "O": 0.15, "Hf": 0.85, "Yb": 0.0, "P": 0.0}, "threshold_shift_V": -0.316, "largest_force_left_eV_per_angstrom": 0.273, "dopants": {"P": {"effective_coordination_number": 3.86, "oxygen_bond_angstrom": 1.535, "share_of_its_oxygens_on_Si": 0.12, "share_of_its_oxygens_on_Hf": 0.75}, "Yb": {"effective_coordination_number": 5.52, "oxygen_bond_angstrom": 2.212, "share_of_its_oxygens_on_Si": 0.1, "share_of_its_oxygens_on_Hf": 0.9}}, "Si_O_Si_bridges": 46, "oxygens_on_one_Si": 4, "O_O_bonds": 0}, "structure_from_the_learned_potentials": {"cell_angstrom": [10.5, 10.5, 28.0], "elements": "Si Si O O Si O Si O O O O O Si O O O Si O O O O Si O O Si O O O O O Si O O O O O O Si O O Si O O O Si O O O O O O Si O Si O O O Si O Si Si O Si Si Si Si Si O Si O Si O O O O Hf O Hf O O Hf O O Hf Hf Hf O Hf Hf O Hf O O O O O O O O Hf Hf O O O Hf Hf O Hf O O O O O Hf O O Hf Hf O O O Hf O O O O O Hf O O O Hf Hf O O O O Hf Hf Hf O O O O Yb Yb O O O O P O O P O O", "tags": "111011001010100101001111001110011000111011100111001000000111101000000110222122221111121121111222212122212212221121122211112111211122212211212121111111111111", "positions_angstrom": [[8.906, 8.446, 11.347], [10.13, 4.51, 11.347], [9.333, 7.605, 10.024], [8.092, 8.083, 7.721], [0.208, 2.83, 9.037], [8.016, 7.552, 12.359], [3.524, 4.917, 7.746], [3.116, 3.634, 6.802], [1.637, 9.777, 10.16], [4.098, 6.416, 5.255], [3.935, 1.501, 13.436], [0.769, 2.7, 5.826], [1.222, 9.69, 11.748], [2.774, 8.664, 6.225], [2.64, 6.227, 7.388], [7.522, 1.484, 9.763], [5.498, 5.743, 5.887], [0.318, 4.228, 9.876], [1.29, 6.825, 5.299], [4.812, 10.078, 5.819], [3.786, 8.35, 10.338], [4.8, 3.41, 9.867], [0.235, 5.747, 12.149], [3.832, 0.42, 10.864], [6.309, 0.128, 6.013], [5.06, 5.32, 7.393], [5.247, 8.019, 12.464], [4.405, 2.936, 11.355], [3.638, 4.401, 9.283], [6.863, 2.955, 7.456], [2.055, 2.389, 6.782], [5.05, 2.074, 8.97], [3.141, 6.509, 12.421], [10.346, 6.828, 7.64], [1.585, 2.335, 8.34], [8.13, 5.674, 8.734], [10.332, 8.879, 11.981], [7.525, 0.699, 11.197], [6.119, 0.931, 11.947], [6.619, 6.899, 5.831], [10.225, 1.68, 11.731], [10.291, 1.69, 10.099], [6.447, 6.31, 10.855], [3.594, 10.123, 8.254], [2.75, 7.057, 5.994], [8.525, 4.659, 11.122], [6.286, 4.052, 9.846], [7.922, 9.656, 10.895], [6.418, 1.572, 5.254], [9.166, 7.465, 5.399], [8.723, 1.251, 12.137], [3.431, 10.082, 6.647], [10.021, 4.987, 5.888], [7.791, 7.989, 6.114], [2.642, 0.963, 6.284], [6.151, 4.342, 5.28], [6.517, 0.387, 7.598], [3.679, 7.946, 11.931], [2.494, 8.981, 12.51], [3.247, 9.821, 9.823], [4.547, 1.407, 11.955], [9.66, 3.036, 7.809], [7.371, 5.19, 10.11], [9.029, 7.041, 8.56], [10.364, 6.546, 6.029], [6.956, 3.012, 5.823], [6.589, 1.735, 8.483], [8.534, 3.008, 5.427], [9.867, 3.431, 6.234], [0.882, 0.692, 12.303], [6.504, 6.996, 12.32], [7.341, 9.453, 5.56], [6.048, 7.46, 22.74], [8.44, 9.209, 20.733], [3.241, 0.459, 22.688], [5.615, 3.891, 17.278], [5.719, 2.21, 20.929], [9.857, 0.456, 21.218], [6.048, 0.46, 22.74], [3.191, 9.211, 20.731], [0.63, 7.338, 16.849], [4.894, 4.338, 15.051], [1.886, 3.9, 18.814], [2.986, 2.222, 18.569], [5.695, 0.538, 17.504], [7.192, 9.209, 22.318], [9.531, 7.52, 19.16], [8.248, 2.303, 18.582], [4.606, 7.46, 21.214], [4.542, 5.675, 17.427], [2.87, 9.251, 18.57], [9.624, 0.283, 18.873], [0.948, 7.221, 14.928], [5.719, 5.709, 20.928], [3.19, 2.211, 20.731], [0.799, 0.456, 22.744], [3.19, 5.713, 20.731], [4.331, 2.187, 16.902], [8.489, 3.96, 22.692], [8.468, 5.778, 18.612], [1.944, 5.707, 22.318], [6.048, 3.961, 22.742], [0.469, 9.208, 20.93], [1.823, 0.549, 18.796], [7.193, 5.709, 22.319], [1.944, 2.207, 22.318], [7.087, 7.412, 18.31], [7.193, 2.208, 22.319], [0.798, 3.958, 22.746], [3.239, 3.959, 22.686], [4.479, 9.302, 17.139], [4.322, 7.564, 19.045], [8.44, 2.211, 20.734], [1.591, 5.976, 13.557], [7.244, 9.741, 16.725], [3.24, 7.46, 22.69], [9.856, 7.457, 21.219], [4.607, 3.96, 21.214], [4.361, 0.541, 19.045], [9.591, 4.017, 19.104], [6.828, 2.183, 17.075], [2.927, 5.711, 18.629], [0.468, 5.707, 20.932], [6.796, 5.359, 16.069], [9.696, 5.789, 17.068], [1.439, 9.324, 16.987], [0.468, 2.208, 20.933], [5.395, 7.484, 17.272], [4.453, 3.758, 19.025], [9.475, 0.141, 15.712], [0.8, 7.457, 22.743], [1.945, 9.206, 22.317], [9.856, 3.957, 21.219], [9.28, 8.543, 16.864], [8.489, 7.46, 22.693], [8.489, 0.458, 22.691], [7.064, 0.422, 18.948], [8.291, 9.165, 18.663], [4.608, 0.461, 21.215], [0.414, 0.616, 17.212], [5.718, 9.21, 20.928], [9.648, 2.283, 17.21], [8.44, 5.712, 20.733], [1.892, 4.257, 14.39], [3.223, 2.777, 14.896], [0.445, 4.001, 17.242], [6.371, 5.788, 13.5], [1.819, 5.659, 16.95], [1.837, 7.481, 18.654], [7.146, 4.18, 18.554], [5.776, 5.63, 14.927], [5.094, 6.966, 15.258], [1.741, 2.124, 16.674], [8.533, 9.435, 15.763], [10.456, 3.187, 12.251], [8.083, 8.768, 14.553]]}, "structure_after_r2SCAN": {"cell_angstrom": [10.5, 10.5, 28.0], "elements": "Si Si O O Si O Si O O O O O Si O O O Si O O O O Si O O Si O O O O O Si O O O O O O Si O O Si O O O Si O O O O O O Si O Si O O O Si O Si Si O Si Si Si Si Si O Si O Si O O O O Hf O Hf O O Hf O O Hf Hf Hf O Hf Hf O Hf O O O O O O O O Hf Hf O O O Hf Hf O Hf O O O O O Hf O O Hf Hf O O O Hf O O O O O Hf O O O Hf Hf O O O O Hf Hf Hf O O O O Yb Yb O O O O P O O P O O", "tags": "111011001010100101001111001110011000111011100111001000000111101000000110222122221111121121111222212122212212221121122211112111211122212211212121111111111111", "positions_angstrom": [[9.004, 8.515, 11.32], [10.162, 4.595, 11.329], [9.366, 7.629, 10.007], [8.092, 8.083, 7.721], [0.213, 2.854, 9.034], [8.075, 7.655, 12.332], [3.524, 4.917, 7.746], [3.116, 3.634, 6.802], [1.671, 9.899, 10.171], [4.098, 6.416, 5.255], [4.037, 1.514, 13.426], [0.769, 2.7, 5.826], [1.284, 9.782, 11.759], [2.774, 8.664, 6.225], [2.64, 6.227, 7.388], [7.554, 1.534, 9.747], [5.498, 5.743, 5.887], [0.312, 4.268, 9.852], [1.29, 6.825, 5.299], [4.812, 10.078, 5.819], [3.761, 8.368, 10.282], [4.808, 3.443, 9.888], [0.33, 5.837, 12.086], [3.927, 0.415, 10.85], [6.309, 0.128, 6.013], [5.06, 5.32, 7.393], [5.332, 8.212, 12.33], [4.397, 2.946, 11.371], [3.64, 4.412, 9.29], [6.863, 2.955, 7.456], [2.055, 2.389, 6.782], [5.071, 2.106, 9.0], [3.279, 6.604, 12.427], [10.346, 6.828, 7.64], [1.585, 2.335, 8.34], [8.13, 5.674, 8.734], [10.441, 8.905, 11.939], [7.602, 0.766, 11.186], [6.191, 0.967, 11.937], [6.619, 6.899, 5.831], [10.267, 1.767, 11.761], [10.319, 1.74, 10.131], [6.513, 6.511, 10.661], [3.594, 10.123, 8.254], [2.75, 7.057, 5.994], [8.548, 4.77, 11.15], [6.279, 4.107, 9.958], [8.053, 9.746, 10.86], [6.418, 1.572, 5.254], [9.166, 7.465, 5.399], [8.755, 1.365, 12.15], [3.431, 10.082, 6.647], [10.021, 4.987, 5.888], [7.791, 7.989, 6.114], [2.642, 0.963, 6.284], [6.151, 4.342, 5.28], [6.517, 0.387, 7.598], [3.749, 8.052, 11.886], [2.58, 9.079, 12.492], [3.265, 9.859, 9.808], [4.619, 1.409, 11.934], [9.66, 3.036, 7.809], [7.383, 5.245, 10.109], [9.029, 7.041, 8.56], [10.364, 6.546, 6.029], [6.956, 3.012, 5.823], [6.589, 1.735, 8.483], [8.534, 3.008, 5.427], [9.867, 3.431, 6.234], [0.915, 0.768, 12.337], [6.561, 7.173, 12.124], [7.341, 9.453, 5.56], [6.522, 7.876, 22.376], [8.915, 9.625, 20.368], [3.715, 0.875, 22.323], [6.047, 4.24, 16.994], [6.193, 2.626, 20.565], [10.332, 0.872, 20.854], [6.522, 0.876, 22.376], [3.665, 9.627, 20.366], [1.006, 7.788, 16.624], [5.051, 4.677, 14.907], [2.384, 4.327, 18.329], [3.441, 2.615, 18.252], [6.157, 0.926, 17.185], [7.666, 9.625, 21.953], [10.024, 7.938, 18.76], [8.742, 2.751, 18.238], [5.08, 7.876, 20.849], [5.053, 6.074, 17.221], [3.324, 9.672, 18.24], [10.072, 0.69, 18.533], [1.117, 7.586, 14.679], [6.193, 6.125, 20.564], [3.664, 2.627, 20.367], [1.273, 0.872, 22.379], [3.664, 6.129, 20.367], [4.78, 2.546, 16.591], [8.963, 4.377, 22.328], [8.953, 6.153, 18.271], [2.418, 6.123, 21.954], [6.522, 4.377, 22.378], [0.943, 9.624, 20.566], [2.271, 0.956, 18.5], [7.667, 6.125, 21.954], [2.418, 2.623, 21.954], [7.559, 7.814, 17.936], [7.667, 2.625, 21.954], [1.272, 4.374, 22.382], [3.713, 4.375, 22.322], [4.939, 9.706, 16.818], [4.773, 8.004, 18.714], [8.914, 2.627, 20.37], [1.661, 6.182, 13.476], [7.696, 10.188, 16.361], [3.714, 7.876, 22.325], [10.33, 7.873, 20.854], [5.081, 4.377, 20.85], [4.811, 0.938, 18.715], [10.05, 4.434, 18.778], [7.283, 2.574, 16.804], [3.358, 6.162, 18.286], [0.942, 6.124, 20.567], [7.142, 5.575, 15.659], [10.154, 6.164, 16.725], [1.868, 9.73, 16.686], [0.942, 2.624, 20.569], [5.838, 7.893, 16.971], [4.936, 4.099, 18.715], [9.949, 0.603, 15.431], [1.274, 7.873, 22.379], [2.419, 9.622, 21.953], [10.33, 4.373, 20.855], [9.678, 8.964, 16.47], [8.963, 7.876, 22.328], [8.964, 0.874, 22.326], [7.507, 0.775, 18.626], [8.736, 9.577, 18.297], [5.082, 0.877, 20.851], [0.864, 1.021, 16.92], [6.193, 9.626, 20.563], [10.16, 2.728, 16.905], [8.914, 6.128, 20.369], [1.934, 4.518, 14.507], [3.512, 3.051, 14.696], [0.999, 4.429, 16.646], [6.395, 5.897, 13.193], [2.306, 6.215, 16.607], [2.286, 7.924, 18.398], [7.626, 4.599, 18.184], [6.001, 5.89, 14.674], [5.468, 7.286, 15.01], [2.219, 2.447, 16.375], [8.979, 9.923, 15.396], [10.496, 3.286, 12.257], [8.543, 9.398, 14.119]]}, "run_times": ["melt and quench of 2 cells with the learned potential PET-MAD, 64 runs (156 atoms): 1,892 to 5,159 s each on 4 vCPUs (AMD EPYC, Intel Xeon).", "r²SCAN relaxation in VASP, 128 runs (156 atoms): 728 to 9,802 s each on 16 vCPUs (AMD EPYC, Intel Xeon).", "HSE06 single point in VASP, 4 runs (156 atoms): 1,035 to 1,265 s each on 16 vCPUs (AMD EPYC, Intel Xeon)."]}